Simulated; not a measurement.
{"formula": "Sc2Pt3", "space_group": "Fdd2", "property": "optical response and colour of a metal", "method": {"name": "r²SCAN", "program": "dft", "known_error": "In our tests on 21 metals, its reflectance near 633 nm missed the measured one by 4 percentage points in the median, but by 19 to 28 in copper, TiN and AuAl₂, and in an earlier test by 38 in VN."}, "notes": ["The spectrum is that of independent particles, without local fields or spin–orbit coupling. The free electrons' damping isn't calculated, but taken as 0.1 eV. The transitions between bands are smeared by 0.1 eV, and their lifetimes, which would smooth peaks and dips, are left out.", "A reflectance is a flat surface's at normal incidence, and the colour is that of its mirror reflection in daylight. They and ε are means over polarisations. The film is free-standing and has that mean ε, and the sunlight is AM1.5G. The sphere is far smaller than the wavelength, and a value for a range is a mean over photon energy.", "The lowest plasmon is taken as the first energy at which ε₁ rises through zero with an ε₂ under 2, or under 5 if that zero is sharp. The strongest peak of energy loss can lie far higher. Over 8 eV ε₁ often grazes zero, so the plasmon can be many eV wide, and another zero could have counted. Its energy hasn't been tested against measurement."], "values": {"unscreened_plasma_energy_of_free_electrons_eV": 2.63, "least_unscreened_plasma_energy_over_polarisations_eV": 2.51, "polarisation_of_plasmon_and_onset": "along b", "lowest_plasmon_eV": 11.83, "interband_onset_eV": null, "reflectance_percent": {"450 nm": 54, "550 nm": 55, "633 nm": 55, "650 nm": 54}, "permittivity_at_633_nm": {"ε1": 6.1, "ε2": 25}, "interband_ε2": {"0.5 eV": 57, "0.75 eV": 34, "1 eV": 39, "1.25 eV": 32, "1.5 eV": 31, "2 eV": 25, "3 eV": 17, "5 eV": 9.9}, "colour_CIELAB": {"L*": 79, "a*": -1, "b*": 1, "C*": 1}, "sunlight_absorbed_by_an_opaque_piece_percent": 43, "daylight_through_a_10_nm_film_percent": 18, "width_of_hyperbolic_range_eV": 0.0, "absorption_of_a_small_sphere_in_water_um2_per_um3": {"400 to 700 nm": 12, "700 to 1350 nm": 4.1}, "mean_interband_ε2_from_800_to_2500_nm": 36}, "structure": {"cell": {"a": 9.57, "b": 13.563, "c": 5.363}, "sites": [["Sc", "16b", 0.0569, 0.1968, 0], ["Pt", "8a", 0, 0, 0.0911], ["Pt", "16b", 0.0462, 0.1155, 0.5119]], "relaxed_in": "r²SCAN", "starting_structure": "a calculated one from the Alexandria database"}, "ground_state": {"method": "r²SCAN", "program": "dft", "energy_above_hull_meV_per_atom": 70, "magnetic_order": "none"}, "notes_on_the_results": {"notes": ["The free electrons' plasma energy is 2.63 eV (2.6 along a, 2.8 along b and 2.5 along c). The plasmon is given for light polarised along b, where the crystal conducts best. That polarisation's ε₁ first rises through zero at 0.64 eV, but with an ε₂ of 34 that is too damped to count as a plasmon. The lowest zero that is sharp, or has little loss, is the plasmon at 11.83 eV.", "For light polarised along b, the ε₂ of the transitions between bands is already over 1 at 0.3 eV, the lowest energy that is looked at, so no onset is given. A clear window, in which it stays under 1 just above the plasmon, is looked for only where the plasmon lies under 5 eV.", "The absorption of a small sphere of it in water has no strong, clear peak between 0.5 and 5 eV, but rises to 54 μm² per μm³ by 5 eV. The sphere's plasmon needs ε₁ near −3.5 and a small ε₂.", "From 2.38 eV to 3.78 eV, ε₁ is negative for one polarisation and positive for another, and that is the widest of several such stretches. But to count as hyperbolic it has to be larger in size than ε₂ in both, and no such range is 0.05 eV wide. Within that stretch it comes nearest at 2.96 eV, where ε is −0.76 + 18i along a, 2.8 + 16i along b and −4.6 + 16i along c."]}, "run_times": {"this_property": ["r²SCAN single point with independent-particle optics (10 atoms, 384 k-points, 192-point k-mesh for the optics, 179 bands, k·p interpolation between the k-points): 3.1 min on 4 vCPUs (Intel Xeon)."]}}